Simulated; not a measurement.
{"formula": "Rb2SrCr2O8", "space_group": "R-3m", "property": "phonon spectrum", "method": {"name": "harmonic phonons by finite displacements in r²SCAN", "program": "Our DFT code for the forces and phonopy 4.13 for the interpolation, with our own scripts for the force constants and sums", "known_error": "In our tests of r²SCAN, 11 of 136 crystals with a measured structure had an imaginary mode, and in 7 crystals whose lowest mode was at 20i to 73i cm⁻¹, VASP's lay within 9 cm⁻¹ of it."}, "notes": ["The force constants are from frozen waves at 4 distinct wavevectors, on a superlattice that is at least 11 Å across.", "The LO–TO splitting is from Born charges and ε∞ found by perturbation theory in our DFT code with r²SCAN.", "The optical frequencies at Γ are without the shift of the longitudinal modes.", "The zone's boundary is listed only where a wave doubles the cell.", "The dispersion's lines are in the reciprocal axes of the conventional cell, and run from Γ up to the wave that doubles the primitive cell. A point with * is interpolated, which is least sure for the lowest branches, and can make a real mode imaginary. At ζ = 0 the longitudinal modes have their shift for that direction.", "A negative frequency is an imaginary one.", "Wavevectors q are in the reciprocal axes of the conventional cell.", "The remaining notes are on the crystal's structure and ground state.", "In a chromate or an alkali metal's vanadate, the gap in r²SCAN can be too wide, as four were by 15 to 23% in our tests."], "caution": "Some of these results are doubtful; see the notes after them.", "values": {"has_imaginary_modes": true, "most_imaginary_frequency_cm-1": -61, "most_imaginary_at": "q = (0, 0, 3/2)", "highest_frequency_cm-1": 1017, "optical_frequencies_at_gamma_cm-1": [-57, -57, 89, 89, 90, 90, 98, 98, 102, 132, 133, 134, 134, 134, 150, 158, 158, 159, 363, 363, 372, 372, 395, 395, 415, 415, 418, 433, 902, 902, 903, 903, 905, 913, 967, 975], "highest_longitudinal_frequency_at_gamma_cm-1": 1017, "frequencies_at_zone_boundary_cm-1": {"q = (0, 0, 3/2)": [-61, -61, 48, 48, 55, 55, 77, 99, 99, 104, 104, 114, 119, 132, 133, 135, 135, 154, 156, 156, 184, 366, 366, 369, 369, 395, 395, 415, 415, 430, 432, 898, 898, 907, 907, 910, 913, 968, 1017], "q = (1/2, 0, 1/2)": [-59, 36, 46, 67, 71, 75, 81, 90, 91, 97, 103, 105, 131, 136, 136, 152, 154, 168, 176, 177, 177, 356, 361, 362, 380, 388, 409, 410, 411, 417, 422, 900, 901, 902, 905, 930, 956, 969, 980], "q = (0, 1/2, 1)": [-58, 47, 50, 60, 72, 73, 79, 90, 96, 104, 109, 112, 116, 134, 136, 151, 153, 170, 174, 175, 179, 358, 359, 368, 377, 388, 404, 408, 410, 411, 427, 901, 902, 902, 904, 939, 952, 973, 977]}, "dispersion_cm-1": {"(ζ, 0, 0)": {"ζ = 0": [-57, -28, 0, 0, 0, 89, 89, 90, 98, 98, 101, 102, 132, 133, 134, 134, 134, 150, 158, 159, 203, 363, 363, 372, 372, 395, 397, 415, 415, 418, 433, 902, 903, 903, 905, 913, 967, 974, 975], "ζ = 3/4*": [-59, 19, 40, 44, 65, 67, 83, 92, 96, 103, 104, 110, 122, 135, 144, 148, 151, 153, 161, 162, 186, 362, 364, 365, 374, 391, 402, 412, 413, 419, 427, 896, 899, 907, 909, 923, 940, 965, 999], "ζ = 1*": [-60, -60, 34, 34, 62, 68, 68, 98, 98, 103, 103, 110, 129, 132, 133, 135, 135, 152, 157, 157, 186, 365, 365, 370, 370, 395, 395, 415, 415, 428, 433, 899, 899, 906, 906, 910, 913, 968, 1017], "ζ = 3/2": [-58, 47, 50, 60, 72, 73, 79, 90, 96, 104, 109, 112, 116, 134, 136, 151, 153, 170, 174, 175, 179, 358, 359, 368, 377, 388, 404, 408, 410, 411, 427, 901, 902, 902, 904, 939, 952, 973, 977]}, "(ζ, ζ, 0)": {"ζ = 0": [-57, -28, 0, 0, 0, 89, 89, 90, 98, 98, 101, 102, 132, 133, 134, 134, 134, 150, 158, 159, 203, 363, 363, 372, 372, 395, 397, 415, 415, 418, 433, 902, 903, 903, 905, 913, 967, 974, 975], "ζ = 1/3*": [-39, -38, 65, 66, 74, 76, 80, 91, 97, 106, 108, 110, 116, 135, 140, 160, 161, 164, 172, 173, 176, 359, 364, 366, 374, 392, 404, 404, 411, 415, 422, 895, 897, 910, 910, 940, 959, 966, 971], "ζ = 1/2": [-58, 47, 50, 60, 72, 73, 79, 90, 96, 104, 109, 112, 116, 134, 136, 151, 153, 170, 174, 175, 179, 358, 359, 368, 377, 388, 404, 408, 410, 411, 427, 901, 902, 902, 904, 939, 952, 973, 977]}, "(0, 0, ζ)": {"ζ = 0": [-57, -57, 0, 0, 0, 89, 89, 90, 90, 98, 98, 102, 132, 133, 134, 134, 142, 150, 158, 158, 194, 363, 363, 372, 372, 395, 395, 415, 415, 425, 433, 902, 902, 903, 903, 910, 913, 967, 1017], "ζ = 3/4*": [-59, -59, 25, 25, 48, 75, 75, 96, 96, 102, 102, 107, 132, 133, 134, 134, 135, 151, 157, 157, 189, 364, 364, 371, 371, 395, 395, 415, 415, 427, 433, 899, 899, 906, 906, 910, 913, 968, 1017], "ζ = 3/2": [-61, -61, 48, 48, 55, 55, 77, 99, 99, 104, 104, 114, 119, 132, 133, 135, 135, 154, 156, 156, 184, 366, 366, 369, 369, 395, 395, 415, 415, 430, 432, 898, 898, 907, 907, 910, 913, 968, 1017]}}, "density_of_states": {"bin_width_cm-1": 100, "percent_of_modes": [20, 30, 0, 13, 12, 0, 0, 0, 4, 17, 0], "percent_imaginary": 3.3}, "mean_frequency_cm-1": null, "zero_point_energy_meV_per_atom": null, "vibrational_entropy_J_per_K_mol_atoms": null, "isochoric_heat_capacity_J_per_K_mol_atoms": null}, "structure": {"cell": {"a": 5.718, "c": 21.949}, "sites": [["Rb", "6c", 0, 0, 0.1984], ["Sr", "3a", 0, 0, 0], ["Cr", "6c", 0, 0, 0.3974], ["O", "6c", 0, 0, 0.3235], ["O", "18h", 0.1572, 0.8428, 0.5782]], "relaxed_in": "r²SCAN", "starting_structure": "a calculated one from the Materials Cloud three-dimensional crystals database, as copied in the data set Massive Atomic Diversity"}, "ground_state": {"method": "r²SCAN", "program": "our DFT code", "energy_above_hull_meV_per_atom": 0, "magnetic_order": "none"}, "notes_on_the_results": {"notes": ["There are imaginary modes at 4 of the 4 wavevectors that were calculated. The lowest calculated mode is 61i cm⁻¹ at q = (0, 0, 3/2). It has 54% of its kinetic energy on O and 44% on Sr, and moves the atoms mostly perpendicular to c. O moves furthest. So the crystal would distort at 0 K, unless zero-point motion prevents it. Heat can make such a structure stable, which harmonic phonons can't show.", "The sums over the modes don't count as values, since they need every mode to be real. With every imaginary mode, which is 3.3% of all, taken as a real one of the same size, the sums over the zone give a mean frequency of 350 cm⁻¹, a zero-point energy of 65.1 meV per atom, and at 298 K an entropy of 27.3 and a heat capacity of 19.1 J/(K·mol of atoms). The lowest gap in the spectrum runs from 203 to 356 cm⁻¹."]}, "run_times": {"this_property": ["Our DFT code, r²SCAN single point (13 atoms, 128 k-points): 10 s on 4 vCPUs (AMD EPYC).", "Our DFT code, r²SCAN single point, 44 runs: from 10 s (13 atoms, 128 k-points) to 25 s (26 atoms, 64 k-points) on 16 vCPUs (AMD EPYC), summing to 14 min.", "Our DFT code, r²SCAN DFPT permittivity and Born charges with their ground state (13 atoms, 50 k-points, further k-points of its own for the field's response): 10 s on 16 vCPUs (AMD EPYC).", "phonopy, phonon spectrum and thermal properties from given force constants (13 atoms): 4 s on 4 vCPUs (AMD EPYC).", "phonopy, phonon density of states from given force constants (13 atoms): 3 s on 4 vCPUs (AMD EPYC).", "phonopy, phonon dispersion from given force constants (13 atoms): 2 s on 4 vCPUs (AMD EPYC).", "Together these used 3.7 vCPU-hours."]}}